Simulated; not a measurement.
{"formula": "ZnScRhO4", "space_group": "Imma", "property": "Seebeck coefficient against doping and temperature", "of": {"carriers": "electrons"}, "method": {"name": "Boltzmann equation at a constant relaxation time, on HSE06's bands with spin–orbit coupling, as our own script fitted them to its levels and r²SCAN's", "program": "The DFT code and BoltzTraP2 26.3.1", "known_error": "In our only tests with gaps over 1 eV in r²SCAN, on three oxides and TiCoSb, whose gaps reach 2.2 eV, it fell short of all 14 measured coefficients, typically by a third."}, "notes": ["BoltzTraP2 interpolated the bands from 113 k-points that symmetry leaves distinct, and misses further points near the edges by about 1 meV.", "Each mass is that of one parabolic band with as many electrons and the same conductivity or Seebeck coefficient.", "The values without an axis are for grains of all orientations side by side.", "While one sign of carrier conducts, the coefficient depends on how the relaxation time changes with energy, and not on its length. The second set of values has scattering in proportion to the density of states, which in doped crystals missed measurements by more, nearly always falling short, and sometimes had the wrong sign.", "Doping only moves the Fermi level in the static crystal's bands, which is crude at 10²¹ per cm³. Phonon drag and polarons are left out, and whether the crystal can be so doped or so heated isn't calculated.", "The remaining notes are on the crystal's structure and ground state.", "The gap of an oxide of Zn, Cd, In or tetravalent Sn in r²SCAN is often half the real one."], "values": {"net_doping_per_cm3": [1e+18, 1e+19, 1e+20, 1e+21], "seebeck_coefficient_microvolt_per_K": {"300 K": [-423, -231, -79, -50], "600 K": [-518, -322, -147, -88], "900 K": [-590, -394, -214, -120]}, "seebeck_coefficient_with_scattering_by_density_of_states_microvolt_per_K": {"300 K": [-372, -185, -51, 10], "600 K": [-462, -267, -95, 18], "900 K": [-514, -317, -131, 3]}, "seebeck_coefficient_by_axis_microvolt_per_K": {"a": {"300 K": [-423, -231, -79, -53], "600 K": [-517, -321, -147, -92], "900 K": [-591, -394, -216, -125]}, "b": {"300 K": [-423, -231, -78, -47], "600 K": [-516, -320, -144, -83], "900 K": [-585, -388, -208, -114]}, "c": {"300 K": [-424, -232, -82, -51], "600 K": [-522, -326, -152, -91], "900 K": [-596, -400, -220, -121]}}, "conductivity_over_relaxation_time_1e18_per_ohm_m_s": {"300 K": [0.047, 0.47, 4.5, 35], "600 K": [0.045, 0.45, 4.3, 33], "900 K": [0.042, 0.42, 4.0, 32]}, "conductivity_over_relaxation_time_by_axis_1e18_per_ohm_m_s": {"a": {"300 K": [0.043, 0.43, 4.0, 32], "600 K": [0.041, 0.4, 3.9, 31], "900 K": [0.038, 0.38, 3.6, 29]}, "b": {"300 K": [0.054, 0.53, 5.0, 36], "600 K": [0.051, 0.5, 4.8, 34], "900 K": [0.046, 0.46, 4.4, 32]}, "c": {"300 K": [0.045, 0.45, 4.4, 37], "600 K": [0.044, 0.44, 4.3, 36], "900 K": [0.042, 0.42, 4.1, 34]}}, "fermi_level_above_the_conduction_band_bottom_eV": {"300 K": [-0.06, 0.0, 0.12, 0.43], "600 K": [-0.18, -0.06, 0.1, 0.4], "900 K": [-0.33, -0.15, 0.06, 0.37]}, "conductivity_mass_in_electron_masses": {"300 K": [0.6, 0.6, 0.63, 0.81], "600 K": [0.63, 0.63, 0.66, 0.84], "900 K": [0.67, 0.67, 0.7, 0.89]}, "seebeck_mass_in_electron_masses": {"300 K": [0.58, 0.58, 0.6, 1.7], "600 K": [0.6, 0.61, 0.64, 1.6], "900 K": [0.71, 0.71, 0.78, 1.5]}, "highest_power_factor_over_relaxation_time_1e10_W_per_m_K2_s": {"300 K": 8.8, "600 K": 26, "900 K": 46}, "doping_at_that_power_factor_per_cm3": {"300 K": 1e+21, "600 K": 1e+21, "900 K": 1e+21}, "seebeck_coefficient_at_that_power_factor_microvolt_per_K": {"300 K": -50, "600 K": -88, "900 K": -120}, "with_a_coefficient_of_at_least_100_microvolt_per_K": {"highest_power_factor_over_relaxation_time_1e10_W_per_m_K2_s": {"300 K": 3.1, "600 K": 11}, "doping_at_that_power_factor_per_cm3": {"300 K": 4e+19, "600 K": 3e+20}, "seebeck_coefficient_at_that_power_factor_microvolt_per_K": {"300 K": -133, "600 K": -100}}, "gap_of_these_bands_eV": 2.66}, "structure": {"cell": {"a": 6.128, "b": 6.156, "c": 8.406}, "sites": [["Zn", "4e", 0, 0.25, 0.6168], ["Sc", "4a", 0, 0, 0], ["Rh", "4c", 0.25, 0.25, 0.25], ["O", "8h", 0, 0.0238, 0.2514], ["O", "8i", 0.2301, 0.25, 0.0042]], "relaxed_in": "r²SCAN", "starting_structure": "a calculated one from the Alexandria database"}, "ground_state": {"method": "r²SCAN", "program": "dft", "energy_above_hull_meV_per_atom": 5, "magnetic_order": "none"}, "notes_on_the_results": {"notes": ["The bands are r²SCAN's, corrected by a fit to HSE06's own levels at 38 k-points. Near the edges the fit misses a point that is left out of it by about 2 meV, on average.", "The bands have a gap of 2.66 eV, against a gap of 1.17 eV in r²SCAN with spin–orbit coupling.", "Within 0.3 eV of their bottom, the conduction bands have minima at the zone-boundary point k = (0, 0, 1) (one valley). Here k is in the reciprocal axes of the conventional cell. Valleys with a barrier of under 15 meV between them count as one.", "The highest power factor is sought among the dopings of 10¹⁷ to 10²¹ per cm³ that give the coefficient the carriers' own sign, and leave the Fermi level within 0.5 eV of the gap. At 300, 600 and 900 K it is still rising at one of those limits. At 300 and 600 K its coefficient is under 100 μV/K in size, so the carriers' own conduction of heat would leave a poor thermoelectric."]}, "run_times": {"this_property": ["r²SCAN+SOC single point with band energies, 4 runs (14 atoms, 4×4×4 k-mesh): from 8 s (bands at 8 k-points) to 19 s (bands at 60 k-points) on 16 vCPUs (AMD EPYC), summing to 56 s.", "Gaussian-process model of a hybrid's correction to the bands, 3 runs: 1 s each on 4 vCPUs (AMD EPYC), summing to 3 s.", "HSE06+SOC single point with band energies, 2 runs (14 atoms, 3×3×3 k-mesh, light settings): 76 s (bands at 12 k-points) and 77 s (bands at 18 k-points) on 16 vCPUs (AMD EPYC).", "BoltzTraP2, band interpolation and Boltzmann transport (14 atoms, 8 bands, 113 irreducible k-points): 5 s on 4 vCPUs (AMD EPYC).", "BoltzTraP2, band interpolation and search for valleys (14 atoms, 8 bands, 113 irreducible k-points): 2 s on 4 vCPUs (AMD EPYC).", "Together these used 56 vCPU-minutes."]}}